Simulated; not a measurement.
{"formula": "SbAsO3", "space_group": "P2_1/c", "property": "point defect", "of": {"defect": "Cl on O's site", "site": ["O", "4e", 0.0162, 0.5935, 0.6658]}, "method": {"name": "r²SCAN+rVV10 supercell at one k-point, searched from several starting structures in PBEsol, relaxed in VASP, given its energies by single points in our DFT code, corrected for its size, and set against HSE06's band edges", "program": "VASP 6.6.1 for the supercells' structures, with our DFT code for their energies, our DFT code for the band edges and the permittivity, and pydefect 0.10.1 for the correction", "known_error": "Twenty donors' levels were 0.15 eV from measured ones on average, but the seven deeper than 0.1 eV were 0.4 off and the worst 1.4; formation energies were 0.5 eV off for Schottky and Frenkel pairs, nearly all in halides, and a like calculation of neutral oxygen vacancies was 0.8 eV off. All those tests but the oxygen vacancies' had VASP's energies for the supercells, and not our DFT code's. The cells weren't relaxed again in our DFT code, which would usually change the energies only slightly. A capture's relaxation and emission peak are more sensitive to that."}, "notes": ["Charges from +1 to −3 were calculated, in a supercell of 80 atoms whose images lie 10.2 Å apart. There, at one mean-value k-point, away from Γ, VASP relaxed 23 defect structures with PBEsol, and then, with r²SCAN+rVV10, the best at each charge that the defect held. A relaxation stops, often at its first step in the second functional, once it is predicted to gain under 4 meV more in the first or 8 meV in the second, and that gain is counted. One that runs out of steps may have up to 50 meV left. The size correction (after Kumagai and Oba) uses a static permittivity of 7.3 to 11.3 by axis. Of three sites it is on the one that is lowest at a charge of +1, by 0.13 and 0.19 eV in PBEsol. Its other charges were started only there, and on another site its levels may differ.", "A charge more negative than −1 would be unusual for this defect, and isn't counted. Its last electrons may be trapped on the host's atoms beside it. Whether a charge more negative than −1 is stable isn't known, since that turns on an energy that this method can't give.", "The remaining notes are on the crystal's structure and ground state.", "The gap in r²SCAN+rVV10 is typically 20 to 30% too narrow, by our tests."], "caution": "Some of these results are doubtful; see the notes after them.", "values": {"host_band_gap_eV": 4.5, "stable_charges": [1, -1], "further_charges_may_be_stable": true, "transition_levels": [{"charges": "+1/-1", "above_valence_band_eV": 3.04, "below_conduction_band_eV": 1.46}], "formation_energy_with_fermi_level_at_valence_band_top_eV": {"+1": -0.89, "0": 2.51, "-1": 5.18}, "formation_energy_with_fermi_level_in_mid_gap_eV": 1.36, "growth_for_these_energies": {"favours_the_defect": "most", "chemical_potentials_from_elements_at_0_K_eV": {"Cl": -1.4, "O": -2.17}, "in_equilibrium_with": ["elemental As", "solid As₂O₃ from the Materials Project", "solid Sb₄O₅Cl₂ from the Materials Project"]}, "capture_of_a_carrier": {"charge_before": -1, "captures": "hole", "zero_phonon_line_eV": 2.67, "relaxation_energy_eV": 1.35, "mean_phonon_energy_meV": 31, "huang_rhys_factor": null, "classical_barrier_to_nonradiative_capture_eV": 0.33, "emission_peak_if_radiative_eV": 1.33, "emission_width_at_300_K_eV": 0.66}}, "structure": {"cell": {"a": 4.553, "b": 13, "c": 6.735, "beta": 127.26}, "sites": [["Sb", "4e", 0.1846, 0.1444, 0.1772], ["As", "4e", 0.2801, 0.094, 0.7442], ["O", "4e", 0.0162, 0.5935, 0.6658], ["O", "4e", 0.1369, 0.2102, 0.5687], ["O", "4e", 0.3452, 0.6396, 0.4526]], "relaxed_in": "r²SCAN+rVV10", "starting_structure": "a measured one from the Crystallography Open Database"}, "ground_state": {"method": "r²SCAN+rVV10", "program": "our DFT code", "energy_above_hull_meV_per_atom": 0, "magnetic_order": "none"}, "notes_on_the_results": {"notes": ["Aligned by the mean electrostatic potential, HSE06's valence-band top lies 0.44 eV below r²SCAN+rVV10's, and its conduction-band bottom 0.31 eV above r²SCAN+rVV10's, whose gap is 3.76 eV with the supercell's settings. These values leave out spin–orbit coupling, which narrows the ground state's gap by 0.03 eV. Unless it is said below, a deep level stays put while those edges move, so its depth changes by that edge's shift.", "The formation energies and levels are from single points in our DFT code with r²SCAN+rVV10, at the same k-point, on the structures that VASP relaxed: the perfect cell's and the defect's at charges of +1, 0, −1, −2 and −3. The elements' energies are our DFT code's too, as the chemical potentials are. The structures, the spins, the orbitals that decide which states count and the relaxation that follows a capture are VASP's. So are r²SCAN's own gap and band edges above, and the energy by which the perfect crystal traps a carrier, which therefore compares only roughly with the energies here.", "The level (+1/−1) takes more than one electron at once (negative U), and there the charge 0 lies 0.36 eV higher.", "At a charge of +1, it has 2 As at 2.49 to 2.93 Å, 2 Sb at 2.66 to 3.17 Å and 3 O at 2.92 to 3.01 Å, where O had 2 As at 1.78 to 2.88 Å, 2 Sb at 2.01 to 3.18 Å and 3 O at 2.54 to 2.74 Å, and lies 0.4 Å off the site. At a charge of −1, it has 2 Sb at 2.70 to 3.07 Å, 3 As at 2.73 to 3.09 Å and 2 O at 3.07 to 3.13 Å, where O had 2 As at 1.78 to 2.88 Å, 1 Sb at 2.01 Å and 1 O at 2.70 Å (of which 1 Sb is now 3.37 Å away), and lies 1.7 Å off the site. At a charge of −3, it has 2 Sb at 2.65 to 3.22 Å, 3 As at 2.66 to 3.14 Å and 3 O at 3.13 to 3.22 Å, where O had 2 As at 1.78 to 2.88 Å, 1 Sb at 2.01 Å and 2 O at 2.70 to 3.24 Å (of which 1 Sb is now 3.45 Å away), and lies 1.8 Å off the site, and one As atom has moved 0.8 Å off its site.", "At a charge of −1 the defect can capture a hole from the valence-band top, which frees 2.67 eV. The atoms then move, by 14.4 amu^½ Å in mass-weighted distance, and give 1.35 eV to phonons, so the emission peaks at 1.33 eV. Of that relaxation, 0.20 eV is the correction for the cell's size, mostly for the ions' polarisation beyond it. The motion and its forces are only those within the cell. By the forces that set off that motion, the phonons' mean energy is 31 meV, and so the Huang–Rhys factor is 43. That makes the band 0.48 eV wide at half its height in the cold, and 0.66 eV at 300 K. The two states' parabolas cross 0.33 eV up, which is the classical barrier to capture without light. Any error in HSE06's gap passes into these energies. This capture is at the level (0/−1), 2.67 eV above the valence-band top and 1.83 eV below the conduction-band bottom. That isn't among the levels above, since the state at a charge of 0 misses being stable by 0.36 eV where it comes nearest. In that state, with one unpaired electron and 59% of the atoms' spin on one Sb, it has 2 As at 2.42 to 2.89 Å and 2 Sb at 2.97 to 3.10 Å, where O had 2 As at 1.78 to 2.88 Å and 2 Sb at 2.01 to 3.18 Å, and lies 0.7 Å off the site. Stiff modes rule the phonons' mean energy, and far softer ones the atoms' motion, so that Huang–Rhys factor can't be trusted. The hole is taken from its band's edge, though by this method it first traps itself in this crystal, by 0.41 eV, which would lower the zero-phonon line by as much. In our tests in GaN, this method's emission peaks were 0.15 to 0.9 eV too low.", "At a charge of −3 at least one starting structure didn't settle, or rearranged the whole cell, and is left out.", "These numbers aren't settled, and are only for information. With the Fermi level at the valence-band top, the formation energy came out at 9.14 eV at a charge of −2 and 12.23 eV at −3. Counted from the valence-band top, the runs put the level (−1/−3) at 3.52 eV.", "Cl₂ and O₂ are taken as no richer than at 1000 K and 1 bar, and all else is at 0 K. With the Fermi level less than 0.89 eV above the valence-band top its energy is below zero, so it would form until it had pushed the Fermi level back.", "Only the nearest neighbours are listed, so longer bonds may be left out. HSE06 often makes so wide a gap too narrow, by a few tenths of an eV or, in the widest, by over 2 eV, so levels may lie further from one edge or both than is given, and one just inside the true gap may be missed. The edges' error also passes into the formation energies of charged states, and of those with a shallow or localised carrier."]}, "run_times": {"this_property": ["Our DFT code, r²SCAN single point (20 atoms, 30 k-points): 13 s on 4 vCPUs (AMD EPYC).", "Our DFT code, r²SCAN single point (20 atoms, 112 k-points): 9 s on 16 vCPUs (AMD EPYC).", "Our DFT code, r²SCAN single point with band energies, 2 runs (20 atoms, 30 k-points): 9 s (bands at 48 k-points) and 10 s (bands at 83 k-points) on 16 vCPUs (AMD EPYC).", "Our DFT code, r²SCAN single point with band energies, 2 runs (20 atoms): 17 s (30 k-points, bands at 20 k-points) and 18 s (72 k-points, bands at 4 k-points) on 4 vCPUs (AMD EPYC).", "Our DFT code, HSE06 single point with band energies (20 atoms, 16 k-points, bands at 3 k-points): 73 s on 16 vCPUs (AMD EPYC).", "Our DFT code, r²SCAN DFPT Γ-point phonons, permittivity and Born charges with their ground state (20 atoms, 30 k-points, further k-points of its own for the field's response): 62 s on 16 vCPUs (AMD EPYC).", "pydefect, finite-size charge corrections, 25 runs: 2 to 3 s each on 4 vCPUs, summing to 55 s.", "Our DFT code, r²SCAN+rVV10 single point, 6 runs (80 atoms, 1 k-point): from 36 s to 97 s (spin-polarised) on 4 vCPUs (Intel Xeon), summing to 6.1 min.", "Our DFT code, r²SCAN+rVV10 single point with band energies (20 atoms, 72 k-points, bands at 4 k-points): 33 s on 4 vCPUs (Intel Xeon).", "Its runs, timed or not, include those on the perfect crystal, and any on an element, but not those behind its hull of competing phases."]}}